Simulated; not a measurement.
{"formula": "K2LuIO6", "space_group": "Fm-3m", "property": "spin–orbit splittings at the band edges", "method": {"name": "r²SCAN with spin–orbit coupling", "program": "dft", "known_error": "In our tests on 11 semiconductors with no atom heavier than tellurium, r²SCAN's split-off energies were typically 5% under the measured ones (in Carrier and Wei, arXiv:cond-mat/0403409), while its gaps are usually too narrow, and its spin splittings have had only one test against measurement (Sakano et al., arXiv:1205.3005)."}, "notes": ["The bands, and so the gap, were made self-consistent with spin–orbit coupling, with no atom moved.", "The crystal has an inversion, which with time reversal keeps every level twofold, so no band's spins are split.", "r²SCAN puts lutetium's filled 4f level too high, so it may form the valence top here or mix into it, where a real crystal's doesn't.", "The remaining notes are on the crystal's structure and ground state.", "The gap in r²SCAN is typically 20 to 30% too narrow, by our tests."], "structure": {"cell": {"a": 8.143}, "sites": [["K", "8c", 0.25, 0.25, 0.25], ["Lu", "4a", 0, 0, 0], ["I", "4b", 0.5, 0.5, 0.5], ["O", "24e", 0.2693, 0, 0]], "relaxed_in": "r²SCAN", "starting_structure": "a guess, made by putting other elements into another crystal's structure, and relaxing or resizing it with learned potentials"}, "values": {"r²SCAN_gap_without_the_coupling_eV": 2.86, "r²SCAN_gap_with_the_coupling_eV": 2.87, "valence_top_at": "Γ", "conduction_bottom_at": "Γ", "valence_split_off_energy_eV": 0.019, "valence_spin_splitting_meV": 0, "valence_spin_splitting_coefficient_α_eV_Å": 0, "conduction_spin_splitting_meV": 0, "conduction_spin_splitting_coefficient_α_eV_Å": 0}, "ground_state": {"method": "r²SCAN", "program": "dft", "energy_above_hull_meV_per_atom": 0, "magnetic_order": "none"}, "notes_on_the_results": {"notes": ["Without the coupling, the valence edge at Γ is a threefold level. With it, the edge there is fourfold, counting spins, and a twofold level lies 19 meV lower, which is the split-off energy.", "Without the coupling, the conduction edge isn't a threefold level that lies clear of the other bands, so it gets no split-off energy."]}, "run_times": {"this_property": ["r²SCAN+SOC single point with band energies (10 atoms, 4×4×4 k-mesh, with a search for the band edges over many further k-points): 5 s on 16 vCPUs (AMD EPYC)."]}}